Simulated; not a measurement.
{"formula": "LiRh2Si2", "space_group": "P4/mbm", "property": "Seebeck coefficient against doping and temperature", "of": {"carriers": "holes"}, "method": {"name": "Boltzmann equation at a constant relaxation time, on r²SCAN's bands with spin–orbit coupling", "program": "The DFT code and BoltzTraP2 26.3.1", "known_error": "In our tests on six undoped semimetals at 300 K, it had the wrong sign in four, and missed the measured coefficients by 9 to 177 μV/K. In later tests with the DFT code on ScAs and WSi₂, whose bands overlap by over 1 eV, it had the right signs, and missed their small coefficients by up to 7 μV/K. Our only test on a doped crystal whose bands overlap by over 0.1 eV in r²SCAN was Cu₃SbSe₄, which is really a semiconductor, and there it missed measured coefficients by up to 340 μV/K."}, "notes": ["Each mass is that of one parabolic band with as many holes and the same conductivity or Seebeck coefficient. Those are of the holes alone, and count the undoped crystal's own among them.", "The values without an axis are for grains of all orientations side by side.", "While one sign of carrier conducts, the coefficient depends on how the relaxation time changes with energy, and not on its length. The second set of values has scattering in proportion to the density of states, which in doped crystals missed measurements by more, nearly always falling short, and sometimes had the wrong sign. Among undoped semimetals it had the measured sign in CoSi, NbP, NbAs, TaAs and ScAs, but on r²SCAN's bands not in Fe₂VAl.", "Doping only moves the Fermi level in the static crystal's bands, which is crude at 10²¹ per cm³. Phonon drag and polarons are left out, and whether the crystal can be so doped or so heated isn't calculated."], "caution": "Some of these results are doubtful; see the notes after them.", "values": {"net_doping_per_cm3": [1e+18, 1e+19, 1e+20, 1e+21], "seebeck_coefficient_microvolt_per_K": {"300 K": [4, 4, 4, 4], "600 K": [5, 5, 6, 7], "900 K": [6, 6, 6, 7]}, "seebeck_coefficient_with_scattering_by_density_of_states_microvolt_per_K": {"300 K": [-1, -1, -1, 2], "600 K": [3, 3, 3, 3], "900 K": [6, 6, 6, 5]}, "seebeck_coefficient_by_axis_microvolt_per_K": {"a": {"300 K": [5, 5, 5, 5], "600 K": [6, 6, 6, 7], "900 K": [5, 5, 5, 7]}, "c": {"300 K": [3, 3, 3, 3], "600 K": [5, 5, 5, 5], "900 K": [7, 7, 7, 7]}}, "conductivity_over_relaxation_time_1e18_per_ohm_m_s": {"300 K": [360, 360, 370, 380], "600 K": [370, 370, 370, 380], "900 K": [370, 370, 370, 380]}, "conductivity_over_relaxation_time_by_axis_1e18_per_ohm_m_s": {"a": {"300 K": [340, 340, 340, 360], "600 K": [350, 350, 350, 360], "900 K": [350, 350, 350, 360]}, "c": {"300 K": [410, 410, 410, 420], "600 K": [410, 410, 410, 410], "900 K": [410, 410, 410, 410]}}, "undoped_seebeck_coefficient_microvolt_per_K": {"300 K": 4, "600 K": 5, "900 K": 6}, "undoped_seebeck_coefficient_with_scattering_by_density_of_states_microvolt_per_K": {"300 K": -1, "600 K": 3, "900 K": 6}, "undoped_seebeck_coefficient_by_axis_microvolt_per_K": {"a": {"300 K": 5, "600 K": 6, "900 K": 5}, "c": {"300 K": 3, "600 K": 5, "900 K": 7}}, "undoped_conductivity_over_relaxation_time_1e18_per_ohm_m_s": {"300 K": 360, "600 K": 370, "900 K": 370}, "undoped_conductivity_over_relaxation_time_by_axis_1e18_per_ohm_m_s": {"a": {"300 K": 340, "600 K": 350, "900 K": 350}, "c": {"300 K": 410, "600 K": 410, "900 K": 410}}, "undoped_carriers_of_each_sign_per_cm3": {"300 K": 7.3e+21, "600 K": 7.3e+21, "900 K": 7.3e+21}, "fermi_level_below_the_valence_band_top_eV": {"300 K": [1.15, 1.15, 1.16, 1.21], "600 K": [1.15, 1.15, 1.15, 1.21], "900 K": [1.15, 1.15, 1.15, 1.21]}, "conductivity_mass_in_electron_masses": {"300 K": [1.2, 1.2, 1.2, 1.2], "600 K": [1.2, 1.2, 1.2, 1.2], "900 K": [1.2, 1.2, 1.2, 1.2]}, "seebeck_mass_in_electron_masses": {"300 K": [1.8, 1.8, 1.8, 1.7], "600 K": [1.5, 1.5, 1.5, 1.6], "900 K": [1.3, 1.3, 1.3, 1.4]}, "highest_power_factor_over_relaxation_time_1e10_W_per_m_K2_s": {"300 K": 0.65, "600 K": 1.6, "900 K": 2.0}, "doping_at_that_power_factor_per_cm3": {"300 K": 5e+20, "600 K": 1e+21, "900 K": 1e+21}, "seebeck_coefficient_at_that_power_factor_microvolt_per_K": {"300 K": 4, "600 K": 7, "900 K": 7}, "overlap_of_these_bands_eV": 2.95}, "structure": {"cell": {"a": 6.988, "c": 2.737}, "sites": [["Li", "2a", 0, 0, 0], ["Rh", "4h", 0.1496, 0.6496, 0.5], ["Si", "4g", 0.3547, 0.8547, 0]], "relaxed_in": "r²SCAN", "starting_structure": "a calculated one from the Materials Project"}, "ground_state": {"method": "r²SCAN", "program": "dft", "energy_above_hull_meV_per_atom": 2, "magnetic_order": "none"}, "notes_on_the_results": {"notes": ["The undoped crystal's own electrons and holes change the coefficient by 10 μV/K or more up to 10²¹ per cm³ at 300 K, up to 10²¹ at 600 K and up to 10²¹ at 900 K, and the second set's often at heavier doping and lower temperature too. Those values hang on the overlap, and on giving electrons and holes the same relaxation time. HSE06 gives these bands no gap.", "The bands have an overlap of 2.95 eV, against an overlap of 2.96 eV without spin–orbit coupling. A narrow gap or an overlap can change much with the method, and these results with it.", "Within 0.3 eV of their top, the valence bands have maxima at a point near k = (0.5, 0.5, 0.31) (2 valleys). Here k is in the reciprocal axes of the conventional cell. Valleys with a barrier of under 15 meV between them count as one.", "BoltzTraP2 interpolated the bands from 741 k-points that symmetry leaves distinct, and misses further points in and around the overlap by about 8 meV.", "If the real crystal has a gap, even HSE06 may leave it too narrow or closed, since the structure was relaxed without one, which can move the bonds that set it.", "The undoped values hang on the overlap, and the coefficient above all on the assumption that electrons and holes have the same relaxation time. At 300 K the two sets disagree even in its sign, so the bands alone don't settle it.", "The highest power factor is sought among the dopings of 10¹⁷ to 10²¹ per cm³ that give the coefficient the carriers' own sign, and leave the Fermi level within 0.5 eV of the overlap. At 600 and 900 K it is still rising at one of those limits. At 300, 600 and 900 K its coefficient is under 100 μV/K in size, so the carriers' own conduction of heat would leave a poor thermoelectric."]}, "run_times": {"this_property": ["r²SCAN+SOC single point with band energies, 4 runs (10 atoms, 400 k-points): from 12 s (bands at 45 k-points) to 49 s (bands at 254 k-points) on 16 vCPUs (Intel Xeon), summing to 2.3 min.", "BoltzTraP2, band interpolation and Boltzmann transport (10 atoms, 17 bands, 741 irreducible k-points): 25 s on 4 vCPUs (AMD EPYC).", "BoltzTraP2, band interpolation and search for valleys (10 atoms, 17 bands, 741 irreducible k-points): 20 s on 4 vCPUs (AMD EPYC).", "Together these used 40 vCPU-minutes."]}}